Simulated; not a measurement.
{"formula": "Tl4Ce3InSe8", "space_group": "R-3m", "property": "Bader charges", "method": {"name": "r²SCAN+rVV10, with Bader's analysis of the density", "program": "our DFT code", "known_error": "In our tests on over 100 crystals, our DFT code's and VASP's mean charges of an element differed by 0.01 e in the median, and by about 0.3 e at most, in perchlorates, where our DFT code's match a calculation with all the electrons."}, "notes": ["Sites are numbered by element in the order of the structure's list, and are given only where an element's atoms differ by 0.05 e or more.", "A Bader charge is not an oxidation state: in a salt it's usually smaller, and in an alloy it also counts how the atoms share the space.", "Our own script averages the atoms' charges, and gives any maximum of the density on a bond between two like atoms of a non-metal or metalloid to those atoms.", "Electrons between the atoms, as in an electride, count as an atom's unless the density has a maximum there.", "The values leave out spin–orbit coupling.", "The remaining notes are on the crystal's structure and ground state.", "r²SCAN leaves the 4f electron of trivalent Ce at the Fermi level, which can make an insulator a metal. A partly filled 4f shell has several states in r²SCAN, and a calculation can end in one that is up to 0.1 eV per atom above the lowest.", "r²SCAN+rVV10 can give a metal moments that are too large, or that the real one lacks, and can choose the wrong order."], "caution": "The crystal's structure or ground state is in some doubt; see the notes after the results.", "structure": {"cell": {"a": 8.51, "c": 22.943}, "sites": [["Tl", "3a", 0, 0, 0], ["Tl", "9e", 0.5, 0, 0], ["Ce", "9d", 0.5, 0, 0.5], ["In", "3b", 0, 0, 0.5], ["Se", "6c", 0, 0, 0.2381], ["Se", "18h", 0.1729, 0.8271, 0.097]], "relaxed_in": "r²SCAN+rVV10", "starting_structure": "a calculated one from the Alexandria database"}, "values": {"mean_charges_e": {"Tl": 0.55, "Ce": 1.8, "In": 1.2, "Se": -1.1}, "charges_of_unlike_sites_e": {"Se1": -1.16, "Se2": -1.08}, "mean_basin_volumes_Å3": {"Tl": 31.4, "Ce": 21.2, "In": 18.5, "Se": 34.0}}, "ground_state": {"method": "r²SCAN+rVV10", "program": "our DFT code", "energy_above_hull_meV_per_atom": 37, "magnetic_order": "antiferromagnetic", "kind_of_order_is_decided_in_this_method": false}, "notes_on_the_results": {"notes": ["The remaining notes are on the crystal's structure and ground state.", "The magnetic order is undecided, since the lowest states are too close to rank with confidence."]}, "run_times": {"this_property": ["Our DFT code, r²SCAN+rVV10 single point with Bader charges (32 atoms, 256 k-points, spin-polarised): 19 min on 16 vCPUs (Intel Xeon)."]}}